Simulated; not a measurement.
{"material": "LaAl₀.₇₅Y₀.₂₅O₃/SrSnO₃ on LaGa₀.₅In₀.₅O₃(001)", "family": "junctions of perovskite oxides", "design": {"substrate": "LaGa0.5In0.5O3", "face": "001", "first": "LaAl0.75Y0.25O3", "second": "SrSnO3"}, "junction": "LaAl₀.₇₅Y₀.₂₅O₃/SrSnO₃ on LaGa₀.₅In₀.₅O₃(001)", "structure": "perovskite", "substrate": "LaGa₀.₅In₀.₅O₃", "face": "(001)", "method": {"program": "dft", "version": "0.2.0 for most permittivities and relaxations of superlattices", "settings": "PAW at 520 eV. Each layer is relaxed in r²SCAN as a strained bulk crystal. Its band edges are those of a dielectric-dependent hybrid, which is PBE0 with its share of exact exchange set once to the inverse of the layer's electronic permittivity in r²SCAN. r²SCAN adds the shifts from a finer k-mesh and from spin–orbit coupling. The potentials at the atoms of an r²SCAN superlattice line up the two layers, whose middles are held while the interfaces relax, and the barriers are the mean of its two interfaces'."}, "check_against_measurements": {"summary": "The barrier for holes was compared with five measured junctions (Schafranek et al., 2011; Treske et al., 2015; Baniecki et al., 2017; Kim et al., 2019; Hoffmann et al., 2026), which are too few for a verdict. Two of the five are photoemission values that their authors think 0.3 and 0.4 eV too small, and two more junctions were left out since laboratories disagree. Its mean error was 0.58 eV in a value, more than the measured values' mean size of 0.34 eV, and 0.43 eV in a change between two junctions, which beats predicting no change (0.73 eV) only through one of the five. Two barriers calculated as 1.1 eV were measured as 0.16 and 0.30 eV, and one calculated as −0.54 eV as 0.15 eV. HSE06, which hadn't been chosen beforehand, did better on the same five, with 0.37 eV in a value and 0.16 eV in a change. The barrier for electrons did worse than predicting no change, with a mean error of 1.2 eV on six junctions, whose values were derived from valence offsets and gaps, or from tunnelling fits that their authors call underestimates (Kim et al., 2017 and 2019; Cho et al., 2021). Alloys and the gaps are unchecked.", "properties": {"barrier for holes": {"bar": "missed, with too few cases, an error in a change of 0.43 eV, against a bar of 0.35 and 0.73 for predicting no change, and an error in a value of 0.58 eV, against a bar of 0.17", "least_change_taken_as_resolved": "0.75 eV"}}, "failed": {"barrier for electrons": "an error in a change of 0.83 eV, against a bar of 0.13 and 0.27 for predicting no change"}}, "warnings": "An alloy is one small ordered cell, the interfaces are undoped, and the atoms don't vibrate. Whether a layer could be grown, or would relax its strain, separate or take another structure, is untested. Each bulk layer keeps a centre of inversion, so a ferroelectric is calculated unpolarised. The superlattice's free planes can polarise. In five junctions with a titanate, barring their moves in the plane changed the r²SCAN line-up by up to 0.05 eV. Relaxed in the DFT code's r²SCAN, eleven alloys' lattice constants lay from 0.1% below to 0.8% above the interpolated ones, so an alloy's strains can be out by that much. Two B cations in equal amounts are in rock-salt order, whose gap may be far from a random alloy's. The layers share an AO plane at one interface and a BO₂ plane at the other, and the barriers are the mean of the two. Those planes leave no charge even where the cations' valences differ, so any electron gas is left out.", "definitions": "The barrier for electrons is the second layer's conduction edge less the first's, and that for holes is the first's valence edge less the second's. Of the four methods, the last is the result, and the only one that the check against measurements speaks of. The substrate only sets the lattice in the plane. Strain is positive under tension, against a lattice that in an alloy is interpolated linearly between calculated ones.", "barriers_from_the_first_layer_into_the_second_eV": {"r²SCAN": {"electrons": -2.372, "holes": 0.464}, "HSE06": {"electrons": -2.641, "holes": 0.533}, "dielectric-dependent hybrid": {"electrons": -2.6, "holes": 0.686}, "that hybrid with spin–orbit coupling": {"electrons": -2.602, "holes": 0.689}}, "calculated_alignment": "staggered (type II)", "layers": [{"material": "LaAl₀.₇₅Y₀.₂₅O₃", "is_an_ordered_model_of_an_alloy": true, "strains_along_the_cell_vectors_in_the_plane_percent": [2.75, 2.75], "principal_strains_in_the_plane_percent": [2.75, 2.75], "strain_along_the_growth_percent": -1.06, "mean_bonds_A": {"Al–O": 1.964, "Y–O": 2.199}, "mean_B_O_B_angles_degrees": {"in the plane": 157.9, "across the plane": 156.0}, "electronic_permittivity_r2scan": 4.37, "share_of_exact_exchange": 0.229, "orbitals_of_the_edges_r2scan": {"valence": {"O 2p": 0.93, "La 5p": 0.01, "La 5d": 0.036, "La 4f": 0.016}, "conduction": {"O 2s": 0.024, "O 2p": 0.057, "Y 4d": 0.015, "La 5d": 0.517, "La 4f": 0.385}}, "gap_eV": {"r²SCAN": 4.658, "HSE06": 5.781, "dielectric-dependent hybrid": 6.343, "that hybrid with spin–orbit coupling": 6.346}, "structure_before_relaxing_A": {"symbols": ["O", "O", "O", "O", "O", "O", "O", "O", "O", "O", "O", "O", "Al", "Al", "Al", "Y", "La", "La", "La", "La"], "cell": [[5.674, 0.0, 0.0], [0.0, 5.674, 0.0], [0.0, 0.0, 7.682802]], "positions": [[1.27665, 1.56035, -0.192077], [4.11365, 1.27665, 0.192077], [1.56035, 4.39735, -0.192077], [4.39735, 4.11365, 0.192077], [0.28369, 0.0, 1.920701], [2.55331, 2.837, 1.920701], [1.27665, 1.56035, 4.033478], [4.11365, 1.27665, 3.649324], [1.56035, 4.39735, 4.033478], [4.39735, 4.11365, 3.649324], [-0.28369, 0.0, 5.762102], [3.12069, 2.837, 5.762102], [0.0, 0.0, 0.0], [2.837, 2.837, 0.0], [0.0, 0.0, 3.841401], [2.837, 2.837, 3.841401], [2.837, 0.0, 1.920701], [0.0, 2.837, 1.920701], [2.837, 0.0, 5.762102], [0.0, 2.837, 5.762102]]}, "structure_after_relaxing_A": {"symbols": ["O", "O", "O", "O", "O", "O", "O", "O", "O", "O", "O", "O", "Al", "Al", "Al", "Y", "La", "La", "La", "La"], "cell": [[5.674, 0.0, 0.0], [0.0, 5.674, 0.0], [0.024471, 0.026683, 7.726371]], "positions": [[1.405413, 1.470887, 7.439292], [4.232969, 1.364317, 0.277351], [1.465502, 4.336366, 7.449021], [4.293057, 4.229796, 0.287079], [0.408561, 0.093798, 1.872138], [2.43866, 2.880518, 1.749257], [1.015778, 1.624508, 4.11665], [4.095447, 1.031293, 3.579851], [1.603024, 4.66939, 4.14652], [4.682692, 4.076175, 3.609722], [5.28991, -0.067115, 5.854234], [3.25981, 2.820165, 5.977114], [-0.0, 0.0, 0.0], [2.837, 2.837, 0.0], [0.012235, 0.013341, 3.863186], [2.849235, 2.850341, 3.863186], [2.84238, -0.082163, 1.837914], [-0.00057, 2.686903, 1.855142], [2.856091, 0.108846, 5.888457], [0.02504, 3.01378, 5.871229]]}}, {"material": "SrSnO₃", "is_an_ordered_model_of_an_alloy": false, "strains_along_the_cell_vectors_in_the_plane_percent": [-0.86, -0.86], "principal_strains_in_the_plane_percent": [-0.86, -0.86], "strain_along_the_growth_percent": 0.65, "mean_bonds_A": {"Sn–O": 2.054}, "mean_B_O_B_angles_degrees": {"in the plane": 157.3, "across the plane": 159.6}, "electronic_permittivity_r2scan": 3.96, "share_of_exact_exchange": 0.253, "orbitals_of_the_edges_r2scan": {"valence": {"O 2p": 0.992, "Sr 4p": 0.005}, "conduction": {"O 2s": 0.241, "O 2p": 0.2, "Sn 5s": 0.458, "Sr 4s": 0.008, "Sr 5s": 0.093}}, "gap_eV": {"r²SCAN": 2.751, "HSE06": 3.673, "dielectric-dependent hybrid": 4.429, "that hybrid with spin–orbit coupling": 4.434}, "structure_before_relaxing_A": {"symbols": ["O", "O", "O", "O", "O", "O", "O", "O", "O", "O", "O", "O", "Sn", "Sn", "Sn", "Sn", "Sr", "Sr", "Sr", "Sr"], "cell": [[5.674, 0.0, 0.0], [0.0, 5.674, 0.0], [0.0, 0.0, 8.135867]], "positions": [[1.27665, 1.56035, -0.203385], [4.11365, 1.27665, 0.203385], [1.56035, 4.39735, -0.203385], [4.39735, 4.11365, 0.203385], [0.283716, 0.0, 2.033967], [2.553284, 2.837, 2.033967], [1.27665, 1.56035, 4.271319], [4.11365, 1.27665, 3.864548], [1.56035, 4.39735, 4.271319], [4.39735, 4.11365, 3.864548], [-0.283716, 0.0, 6.1019], [3.120716, 2.837, 6.1019], [0.0, 0.0, 0.0], [2.837, 2.837, 0.0], [0.0, 0.0, 4.067934], [2.837, 2.837, 4.067934], [2.837, 0.0, 2.033967], [0.0, 2.837, 2.033967], [2.837, 0.0, 6.1019], [0.0, 2.837, 6.1019]]}, "structure_after_relaxing_A": {"symbols": ["O", "O", "O", "O", "O", "O", "O", "O", "O", "O", "O", "O", "Sn", "Sn", "Sn", "Sn", "Sr", "Sr", "Sr", "Sr"], "cell": [[5.674, 0.0, 0.0], [0.0, 5.674, 0.0], [0.0, 0.0, 8.146722]], "positions": [[1.210032, 1.625444, 7.871474], [4.047032, 1.211556, 0.275248], [1.626968, 4.462444, 7.871474], [4.463968, 4.048556, 0.275248], [0.360937, 0.068388, 2.036681], [2.476063, 2.905388, 2.036681], [1.210032, 1.625444, 4.348609], [4.047032, 1.211556, 3.798113], [1.626968, 4.462444, 4.348609], [4.463968, 4.048556, 3.798113], [5.313063, -0.068388, 6.110042], [3.197937, 2.768612, 6.110042], [0.0, 0.0, 0.0], [2.837, 2.837, 0.0], [-0.0, 0.0, 4.073361], [2.837, 2.837, 4.073361], [2.866829, -0.152571, 2.036681], [-0.029829, 2.684429, 2.036681], [2.807171, 0.152571, 6.110042], [0.029829, 2.989571, 6.110042]]}}], "superlattice": {"thicknesses_A": {"LaAl₀.₇₅Y₀.₂₅O₃": 21.2, "SrSnO₃": 26.5}, "atoms_held": [1, 3, 6, 8, 11, 14, 17, 20, 23, 26, 29, 31, 34, 36, 39, 42, 45, 48, 51, 53, 56, 59, 63, 66, 70, 73, 76, 79, 82, 85, 89, 92, 95, 98, 102, 105, 108, 111, 115, 118], "structure_before_relaxing_A": {"symbols": ["O", "O", "O", "O", "O", "O", "O", "O", "O", "O", "O", "O", "O", "O", "O", "O", "O", "O", "O", "O", "O", "O", "O", "O", "O", "O", "O", "O", "O", "O", "O", "O", "O", "Al", "Al", "Al", "Al", "Al", "Al", "Al", "Al", "Y", "Y", "Y", "La", "La", "La", "La", "La", "La", "La", "La", "La", "La", "La", "O", "O", "O", "O", "O", "O", "O", "O", "O", "O", "O", "O", "O", "O", "O", "O", "O", "O", "O", "O", "O", "O", "O", "O", "O", "O", "O", "O", "O", "O", "O", "O", "O", "O", "O", "O", "O", "O", "O", "Sn", "Sn", "Sn", "Sn", "Sn", "Sn", "Sn", "Sn", "Sn", "Sn", "Sn", "Sn", "Sn", "Sr", "Sr", "Sr", "Sr", "Sr", "Sr", "Sr", "Sr", "Sr", "Sr", "Sr", "Sr", "Sr"], "cell": [[5.674, 0.0, 0.0], [0.0, 5.674, 0.0], [0.067295, 0.073378, 47.724367]], "positions": [[1.448238, 1.517582, 47.437288], [1.405413, 1.470887, 7.439292], [1.429884, 1.49757, 15.165663], [4.25744, 1.391, 8.003722], [4.281911, 1.417683, 15.730093], [1.508327, 4.383061, 47.447017], [1.465502, 4.336366, 7.449021], [1.489973, 4.363049, 15.175392], [4.317528, 4.256479, 8.01345], [4.341999, 4.283162, 15.739821], [0.408561, 0.093798, 1.872138], [0.433032, 0.120481, 9.598509], [0.457503, 0.147164, 17.32488], [2.43866, 2.880518, 1.749257], [2.463131, 2.907201, 9.475628], [2.487602, 2.933884, 17.201999], [1.015778, 1.624508, 4.11665], [1.040249, 1.651191, 11.843021], [1.06472, 1.677874, 19.569392], [4.095447, 1.031293, 3.579851], [4.119918, 1.057976, 11.306222], [4.144389, 1.084659, 19.032593], [1.603024, 4.66939, 4.14652], [1.627495, 4.696073, 11.872891], [1.651966, 4.722756, 19.599262], [4.682692, 4.076175, 3.609722], [4.707163, 4.102858, 11.336093], [4.731634, 4.129541, 19.062464], [5.28991, 5.606885, 5.854234], [5.314381, 5.633568, 13.580605], [3.25981, 2.820165, 5.977114], [3.284281, 2.846848, 13.703485], [3.308752, 2.873531, 21.429856], [0.0, 0.0, -0.0], [0.024471, 0.026683, 7.726371], [0.048942, 0.053366, 15.452742], [2.861471, 2.863683, 7.726371], [2.885942, 2.890366, 15.452742], [0.012235, 0.013341, 3.863186], [0.036706, 0.040024, 11.589557], [0.061177, 0.066707, 19.315928], [2.849235, 2.850341, 3.863186], [2.873706, 2.877024, 11.589557], [2.898177, 2.903707, 19.315928], [2.84238, 5.591837, 1.837914], [2.866851, 5.61852, 9.564285], [2.891322, 5.645203, 17.290656], [5.67343, 2.686903, 1.855142], [0.023901, 2.713586, 9.581513], [0.048372, 2.740269, 17.307884], [2.856091, 0.108846, 5.888457], [2.880562, 0.135529, 13.614828], [0.02504, 3.01378, 5.871229], [0.049511, 3.040463, 13.5976], [0.073982, 3.067146, 21.323971], [1.277327, 1.698822, 23.008953], [1.277327, 1.698822, 31.155675], [1.277327, 1.698822, 39.302397], [4.114327, 1.284934, 23.559449], [4.114327, 1.284934, 31.706171], [4.114327, 1.284934, 39.852893], [4.047032, 1.211556, 0.275248], [1.694263, 4.535822, 23.008953], [1.694263, 4.535822, 31.155675], [1.694263, 4.535822, 39.302397], [4.531263, 4.121934, 23.559449], [4.531263, 4.121934, 31.706171], [4.531263, 4.121934, 39.852893], [4.463968, 4.048556, 0.275248], [0.428232, 0.141766, 25.320882], [0.428232, 0.141766, 33.467604], [0.428232, 0.141766, 41.614326], [2.543358, 2.978766, 25.320882], [2.543358, 2.978766, 33.467604], [2.543358, 2.978766, 41.614326], [1.277327, 1.698822, 27.63281], [1.277327, 1.698822, 35.779532], [1.277327, 1.698822, 43.926254], [4.114327, 1.284934, 27.082314], [4.114327, 1.284934, 35.229036], [4.114327, 1.284934, 43.375758], [1.694263, 4.535822, 27.63281], [1.694263, 4.535822, 35.779532], [1.694263, 4.535822, 43.926254], [4.531263, 4.121934, 27.082314], [4.531263, 4.121934, 35.229036], [4.531263, 4.121934, 43.375758], [5.380358, 5.67899, 21.247521], [5.380358, 5.67899, 29.394243], [5.380358, 5.67899, 37.540965], [5.380358, 5.67899, 45.687687], [3.265232, 2.84199, 29.394243], [3.265232, 2.84199, 37.540965], [3.265232, 2.84199, 45.687687], [0.067295, 0.073378, 23.284201], [0.067295, 0.073378, 31.430923], [0.067295, 0.073378, 39.577645], [2.904295, 2.910378, 23.284201], [2.904295, 2.910378, 31.430923], [2.904295, 2.910378, 39.577645], [2.837, 2.837, -0.0], [0.067295, 0.073378, 27.357562], [0.067295, 0.073378, 35.504284], [0.067295, 0.073378, 43.651006], [2.904295, 2.910378, 27.357562], [2.904295, 2.910378, 35.504284], [2.904295, 2.910378, 43.651006], [2.934124, 5.594807, 25.320882], [2.934124, 5.594807, 33.467604], [2.934124, 5.594807, 41.614326], [0.037466, 2.757807, 25.320882], [5.711466, 2.757807, 33.467604], [5.711466, 2.757807, 41.614326], [2.874466, 0.225949, 21.247521], [2.874466, 0.225949, 29.394243], [2.874466, 0.225949, 37.540965], [2.874466, 0.225949, 45.687687], [0.097124, 3.062949, 29.394243], [0.097124, 3.062949, 37.540965], [0.097124, 3.062949, 45.687687]]}, "structure_after_relaxing_A": {"symbols": ["O", "O", "O", "O", "O", "O", "O", "O", "O", "O", "O", "O", "O", "O", "O", "O", "O", "O", "O", "O", "O", "O", "O", "O", "O", "O", "O", "O", "O", "O", "O", "O", "O", "Al", "Al", "Al", "Al", "Al", "Al", "Al", "Al", "Y", "Y", "Y", "La", "La", "La", "La", "La", "La", "La", "La", "La", "La", "La", "O", "O", "O", "O", "O", "O", "O", "O", "O", "O", "O", "O", "O", "O", "O", "O", "O", "O", "O", "O", "O", "O", "O", "O", "O", "O", "O", "O", "O", "O", "O", "O", "O", "O", "O", "O", "O", "O", "O", "Sn", "Sn", "Sn", "Sn", "Sn", "Sn", "Sn", "Sn", "Sn", "Sn", "Sn", "Sn", "Sn", "Sr", "Sr", "Sr", "Sr", "Sr", "Sr", "Sr", "Sr", "Sr", "Sr", "Sr", "Sr", "Sr"], "cell": [[5.674, 0.0, 0.0], [0.0, 5.674, 0.0], [0.067295, 0.073378, 47.724367]], "positions": [[1.354153, 1.550063, 47.417558], [1.405413, 1.470887, 7.439292], [1.425051, 1.503223, 15.1444], [4.25744, 1.391, 8.003722], [4.280767, 1.416982, 15.711799], [1.555716, 4.489322, 47.405837], [1.465502, 4.336366, 7.449021], [1.491869, 4.365811, 15.16477], [4.317528, 4.256479, 8.01345], [4.342539, 4.282918, 15.730408], [0.415099, 0.105049, 1.847969], [0.433032, 0.120481, 9.598509], [0.464941, 0.155479, 17.292305], [2.42283, 2.913091, 1.790912], [2.463131, 2.907201, 9.475628], [2.48149, 2.921202, 17.186859], [1.019115, 1.618431, 4.115888], [1.040249, 1.651191, 11.843021], [1.062115, 1.66468, 19.551494], [4.098315, 1.033919, 3.547885], [4.119918, 1.057976, 11.306222], [4.185292, 1.142988, 18.947713], [1.602256, 4.666486, 4.152801], [1.627495, 4.696073, 11.872891], [1.549246, 4.644485, 19.533224], [4.685962, 4.069852, 3.599833], [4.707163, 4.102858, 11.336093], [4.659356, 4.182703, 18.997562], [5.283237, 5.605904, 5.850088], [5.314381, 5.633568, 13.580605], [3.264952, 2.818569, 5.983539], [3.284281, 2.846848, 13.703485], [3.367068, 2.836315, 21.421981], [0.038312, -0.008311, -0.114279], [0.024471, 0.026683, 7.726371], [0.053339, 0.062066, 15.436743], [2.861471, 2.863683, 7.726371], [2.882382, 2.886329, 15.445448], [0.011643, 0.005223, 3.85002], [0.036706, 0.040024, 11.589557], [0.055225, 0.079883, 19.213351], [2.855051, 2.850488, 3.886876], [2.873706, 2.877024, 11.589557], [2.885005, 2.906704, 19.296544], [2.822945, 5.582843, 1.805968], [2.866851, 5.61852, 9.564285], [2.90624, 5.64167, 17.279765], [5.660854, 2.639429, 1.844438], [0.023901, 2.713586, 9.581513], [0.040225, 2.755676, 17.287496], [2.854313, 0.106863, 5.892276], [2.880562, 0.135529, 13.614828], [0.030151, 3.015261, 5.871409], [0.049511, 3.040463, 13.5976], [0.087146, 3.161157, 21.202444], [1.231788, 1.735333, 22.978035], [1.277327, 1.698822, 31.155675], [1.27714, 1.694215, 39.295809], [4.091937, 1.281819, 23.690116], [4.114327, 1.284934, 31.706171], [4.11146, 1.281039, 39.847731], [4.210092, 1.295074, 0.234591], [1.646026, 4.503868, 22.988064], [1.694263, 4.535822, 31.155675], [1.693277, 4.533116, 39.293685], [4.5172, 4.129614, 23.669694], [4.531263, 4.121934, 31.706171], [4.53147, 4.115827, 39.84757], [4.394942, 4.206474, 0.240808], [0.461852, 0.159526, 25.343514], [0.428232, 0.141766, 33.467604], [0.425456, 0.136439, 41.623669], [2.489788, 2.987986, 25.37462], [2.543358, 2.978766, 33.467604], [2.533489, 2.976004, 41.591797], [1.286246, 1.686811, 27.676307], [1.277327, 1.698822, 35.779532], [1.284759, 1.690938, 43.916343], [4.125724, 1.302409, 27.099927], [4.114327, 1.284934, 35.229036], [4.11291, 1.277408, 43.358982], [1.680157, 4.525986, 27.67275], [1.694263, 4.535822, 35.779532], [1.687802, 4.516024, 43.919919], [4.509966, 4.139564, 27.096582], [4.531263, 4.121934, 35.229036], [4.523752, 4.121767, 43.365254], [5.325164, 5.609258, 21.296605], [5.369535, 5.676748, 29.403352], [5.380358, 5.67899, 37.540965], [5.397139, 5.689915, 45.734267], [3.275751, 2.841913, 29.408588], [3.265232, 2.84199, 37.540965], [3.302147, 2.841623, 45.610904], [0.031945, 0.087979, 23.30905], [0.067295, 0.073378, 31.430923], [0.067626, 0.069578, 39.585746], [2.897515, 2.906289, 23.379276], [2.904295, 2.910378, 31.430923], [2.903374, 2.907841, 39.567389], [2.832751, 2.849913, -0.168999], [0.068977, 0.074375, 27.375918], [0.067295, 0.073378, 35.504284], [0.059709, 0.067575, 43.68846], [2.897005, 2.909451, 27.393513], [2.904295, 2.910378, 35.504284], [2.901075, 2.900694, 43.602064], [2.935101, 5.580179, 25.388544], [2.934124, 5.594807, 33.467604], [2.929367, 5.592406, 41.608316], [0.017261, 2.749299, 25.372568], [5.711466, 2.757807, 33.467604], [5.707154, 2.749113, 41.614027], [2.841777, 0.227163, 21.244205], [2.875127, 0.226339, 29.415908], [2.874466, 0.225949, 37.540965], [2.882308, 0.187261, 45.66629], [0.094708, 3.065792, 29.415784], [0.097124, 3.062949, 37.540965], [0.112628, 3.046104, 45.682754]]}}, "run_times": ["r²SCAN relaxation of a strained layer in the DFT code, 4 runs (20 atoms): 36 to 60 s each on 16 vCPUs (AMD EPYC, Intel Xeon).", "r²SCAN bands and permittivity of a strained layer in the DFT code, 2 runs (20 atoms): 69 to 81 s each on 16 vCPUs (AMD EPYC, Intel Xeon).", "r²SCAN, HSE06, dielectric-dependent hybrid and spin–orbit levels of a strained layer in the DFT code, 2 runs (20 atoms): 119 to 136 s each on 16 vCPUs (AMD EPYC, Intel Xeon).", "r²SCAN relaxation of the superlattice (120 atoms): 229 s on 16 vCPUs (Intel Xeon)."]}